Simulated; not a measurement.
{"formula": "SrTe", "space_group": "Fm-3m", "property": "relaxed structure and ground state", "method": {"name": "r²SCAN", "program": "VASP 6.6.1", "in_general": "The crystal is relaxed with density functional theory in VASP, a plane-wave PAW code, using r²SCAN, a meta-GGA functional, with spin. DFT starts from a learned potential's guess (PET-MAD or PET-OMat) where that lies near the starting structure, and from the starting structure too where the guess goes far. A few collinear magnetic orders are tried wherever a moment survives, and the relaxation keeps the starting symmetry unless such an order lowers it. All this is at 0 K, for perfectly ordered crystals, without zero-point energy, spin–orbit coupling, a Hubbard U or long-range dispersion forces. VASP gives the energies, forces and stresses, and our own optimiser moves the atoms and the cell, with the stress corrected for the finite cutoff.", "caveats": ["Spin–orbit coupling, which is left out, may narrow this gap. In our tests on 257 tellurides, pooled over methods from PBE and r²SCAN to hybrids and G₀W₀, it took 0.2 eV off the gap in the median, and up to 0.6."]}, "structure": {"cell": {"a": 6.707}, "sites": [["Sr", "4a", 0, 0, 0], ["Te", "4b", 0.5, 0.5, 0.5]], "relaxed_in": "r²SCAN", "starting_structure": "a calculated one from the Materials Project", "before_relaxation": {"space_group": "Fm-3m", "cell": {"a": 6.712}, "sites": [["Sr", "4a", 0, 0, 0], ["Te", "4b", 0.5, 0.5, 0.5]]}}, "values": {"volume_Å3_per_atom": 37.71, "density_g_per_cm3": 4.74, "formation_energy_eV_per_atom": -2.04, "cohesive_energy_eV_per_atom": 4.07, "band_gap_eV": 2.16, "least_direct_gap_eV": 2.9, "magnetic_order": "none"}, "notes_on_the_results": {"notes": ["Relaxed SrTe: space group Fm-3m, 2 atoms in the primitive cell, 37.71 Å³ per atom, 4.74 g/cm³", "Neighbours: Sr has 6 Te at 3.35 Å [SrTe₆ octahedron]. Te has 6 Sr at 3.35 Å.", "Formation energy: −2.040 eV per atom, from fcc Sr (space group Fm-3m, ferromagnetic in r²SCAN, unlike the real metal; the moments lower it by about 8 meV per atom) and trigonal Te (space group P3_121).", "Magnetism: no moments survive from a start with parallel spins.", "Band gap (r²SCAN): 2.16 eV, indirect, from Γ to X. The least direct gap is 2.90 eV, at X. Spin–orbit coupling, which is left out, may narrow this gap. In our tests on 257 tellurides, pooled over methods from PBE and r²SCAN to hybrids and G₀W₀, it took 0.2 eV off the gap in the median, and up to 0.6."]}, "run_times": {"this_calculation": ["VASP, r²SCAN single point (2 atoms, 4×4×4 k-mesh, spin-polarised, light settings): 15 s on 4 vCPUs (AMD EPYC).", "The learned potential PET-OMat, finite-difference Hessian to precondition DFT's relaxation, 2 runs (2 atoms): 9 to 10 s each on 4 vCPUs (AMD EPYC).", "VASP, r²SCAN relaxation, 2 runs (2 atoms, 3 steps): 33 s (4×4×4 k-mesh) and 37 s (7×7×7 k-mesh) on 4 vCPUs (AMD EPYC).", "VASP, r²SCAN single point with band energies (2 atoms, 5×5×5 k-mesh, bands at 66 k-points): 28 s on 4 vCPUs (AMD EPYC).", "Together these used 8.8 vCPU-minutes."]}}